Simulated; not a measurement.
{"step": "SiBrCl* → SiBr* + Cl*", "face": "TiSi(210)", "about": "Part of a network of reactions for the thermal atomic layer deposition of TiSi on itself. The slab was cut from the crystal at rev-vdW-DF2's lattice (a = 6.520, b = 3.632, c = 4.994 Å), and is 8.2 Å thick, with its lowest 56% of atoms held and Si outermost. In rev-vdW-DF2 it had the lowest surface energy of 38 endings of 9 low-index faces that aren't polar, each in its smallest cell, at chemical potentials midway between those of the film's equilibria with its two neighbouring solids. In rev-vdW-DF2's tests of this slab with Cl, CO and an adatom, a finer k-mesh than the energies' moved an energy of adsorption by up to 0.005 eV (0.3%), a wider cell (where the site was the same) by 0.006 eV (0.4%), and more held layers by 0.03 eV (1.6%), where the percentages are of those energies' mean size.", "method": "Plane-wave PAW DFT in our DFT code. rev-vdW-DF2 made the structures and vibrations, from starts that learned potentials proposed, and r²SCAN+rVV10, optB88-vdW and RPBE are single points on those structures. optB88-vdW is close kin to rev-vdW-DF2, so their agreement shows little, and RPBE has no dispersion, so it binds large fragments too weakly. A star marks what is adsorbed. Each fragment is alone in its cell on a clean face, where a film that grows is crowded and rough. Energies are electronic, with no zero-point energy unless they say so. The slab is Ti32Si32, with its lowest 36 atoms held, in a cell of 0.97 nm² by 25 Å, with a dipole correction. Its k-mesh is 2×2 shifted for structures and 3×3 shifted for energies, which are extrapolated from a Gaussian smearing of 0.2 eV. Each energy had a search for lower electronic states. rev-vdW-DF2's also tested for a magnet, and the other methods have spin only where it found one. Wavenumbers are with the slab held still, so by the reduced mass the stretch of a bond to one of its atoms is too low, by up to about half where that atom is much the lighter. Reactants and products are each at their lowest found, and apart, from runs that aren't among those timed here. Atoms count as bonded within 1.22 times the sum of their covalent radii plus 0.1 Å, and hollows of different stacking aren't told apart.", "search": "The learned potential PET-MAD began 18 scans and 40 guesses with the bonds half made, and refined the lowest, which it also tried at 24 other places. Another learned potential climbed from 32 copies of the lowest tops. DFT tried 4 of the lowest paths, and a lower one may exist. Moves between sites and conformers are taken to be faster than the step. One calculator jumped between all these structures, which is the likely cause of any warning on its trajectory's energy.", "known_errors": ["Against 15 barriers of small molecules on Ru, Rh, Ir and NiAl, derived from measurements (three are those of functionals that match molecular beams, one of them RPBE), the mean absolute error was 0.41 eV (46% of the mean size) in rev-vdW-DF2, 0.50 (55%) in r²SCAN+rVV10, 0.35 (39%) in optB88-vdW and 0.16 (18%) in RPBE. On average rev-vdW-DF2 put the 7 from the gas 0.56 eV (77%) too low, the 5 splittings on the surface 0.29 eV (31%) too low and the 3 recombinations 0.28 eV (22%) too high. In rev-vdW-DF2, 29 differences between them of over 0.2 eV (0.87 on average) were 58% off, and 86% had the right sign. So rev-vdW-DF2 missed our pass mark (0.2 eV and 25%, with differences under 50% off and 85% right in sign). RPBE met it. Trends between faces are barely tested. No measured case had a halogen, a precursor or a large ligand, or was on Mo or a silicide.", "A random 162 steps were searched again on PET-MAD alone, about three times as hard and from another seed. In rev-vdW-DF2 its top was over 0.1 eV lower (about 14% of a typical barrier) in 24, and that much higher in 11. Only 10 of the lower ones were converged saddles that lead to the products, and those were at most 0.5 eV lower.", "As a test of the program alone, VASP made r²SCAN+rVV10 single points on the same structures for 1099 steps of smaller fragments without spin. Its barriers differed from our DFT code's by a mean 0.004 eV (0.6% of their mean size), and by at most 0.03."], "outcome": "The top is a saddle that was converged on DFT's forces, with a negative curvature along its mode. DFT relaxations from its two sides gave the structures before and after it. Those could stop at 0.05 eV/Å, so either may be a shelf and no true minimum.", "top_above_the_reactants_eV": {"rev-vdW-DF2": 0.15, "r²SCAN+rVV10": 0.24, "optB88-vdW": 0.12, "RPBE": 0.18, "range": "0.12 eV, 70% of their mean size (0.12 eV without RPBE)"}, "reaction_energy_eV": {"rev-vdW-DF2": 0.03, "r²SCAN+rVV10": 0.04, "optB88-vdW": -0.04, "RPBE": -0.07, "range": "0.11 eV, of values near zero (0.08 eV without RPBE)", "signs": "differ"}, "rates": {"about": "By transition-state theory, at kT/h over the highest in free energy of the top and the two sides, with no tunnelling, diffusion or count of equivalent paths. Where two fragments meet, a constant is per site, and is to be multiplied by both coverages. The adsorbate's atoms vibrate harmonically on a rigid slab, with imaginary modes and those under 50 cm⁻¹ raised to that, which understates the entropy of what is loosely bound.", "°C": [200, 300, 400], "forward": {"rev-vdW-DF2_zero_point_change_to_the_top_eV": -0.02, "rev-vdW-DF2_prefactor_over_the_top_at_300_°C_per_s": "5.3e+12", "log10_rate_constant_per_s": {"rev-vdW-DF2": [11.2, 11.5, 11.7], "r²SCAN+rVV10": [10.3, 10.8, 11.1], "optB88-vdW": [11.6, 11.8, 11.9], "RPBE": [10.9, 11.3, 11.5], "range": [1.3, 1.0, 0.8], "range_without_RPBE": [1.3, 1.0, 0.8]}}, "backward": {"rev-vdW-DF2_zero_point_change_to_the_top_eV": -0.01, "rev-vdW-DF2_prefactor_over_the_top_at_300_°C_per_s": "3.3e+12", "log10_rate_constant_per_s": {"rev-vdW-DF2": [11.3, 11.5, 11.7], "r²SCAN+rVV10": [10.5, 10.9, 11.1], "optB88-vdW": [11.0, 11.2, 11.5], "RPBE": [10.0, 10.4, 10.7], "range": [1.3, 1.1, 1.0], "range_without_RPBE": [0.8, 0.6, 0.6]}}}, "in_rev-vdW-DF2": {"apart": {"SiBrCl*": "Cl to 1 Ti; Si to 1 Si and 2 Ti; Br to 1 Ti", "Cl*": "Cl to 1 Ti", "SiBr*": "Si to 1 Si and 2 Ti; Br to 1 Ti"}, "along_the_path": {"before": {"eV_against_the_top_on_the_structures_mesh": -0.15, "parting_Cl1–Si2_Å": 2.24, "bonded": "Cl to 1 Ti; Si to 1 Si and 2 Ti; Br to 1 Ti"}, "top": {"eV_against_the_top_on_the_structures_mesh": 0.0, "parting_Cl1–Si2_Å": 2.92, "bonded": "Cl to 1 Ti; Si to 2 Ti; Br to 1 Ti"}, "after": {"eV_against_the_top_on_the_structures_mesh": -0.19, "parting_Cl1–Si2_Å": 4.24, "bonded": "Cl to 1 Ti; Si to 1 Si and 2 Ti; Br to 1 Ti"}}, "at_the_top": {"bonds_to_the_slab_Å": {"Cl1–Ti(s)": [2.34], "Si2–Ti(s)": [2.48, 3.03], "Br3–Ti(s)": [2.64]}, "own_bonds_Å": {"Si2–Br3": 2.39}, "bader_charge_e": -0.82, "bader_charges_e": {"Cl1": -0.61, "Si2": 0.36, "Br3": -0.57}, "work_function_eV": {"clean": 4.59, "with_it": 4.86}, "d_band_centre_of_the_bonded_atoms_when_clean_eV": 1.03, "largest_move_of_a_slab_atom_Å": 0.29, "wavenumbers_cm-1": "86i 47 75 84 93 115 172 254 322", "structure_Å": "Cl1 0.00 0.00 2.18; Si2 0.05 2.84 1.50; Br3 -2.09 3.53 2.31; Ti(s) 0.22 -0.24 -0.13; Ti(s) 0.84 2.89 -0.84; Ti(s) -2.04 4.14 -0.26"}}, "run_times": ["a search for a fragment's poses with the learned potential PET-MAD (67 atoms): 276 s on 16 vCPUs (Intel Xeon).", "a search for a step's saddles with the learned potential PET-MAD (67 atoms): 195 s on 16 vCPUs (AMD EPYC).", "rev-vdW-DF2 search for a saddle and its ends in our DFT code, with the learned potential PET-MAD choosing the steps, 2 runs (67 atoms): 357 to 1,077 s each on 16 vCPUs (AMD EPYC, Intel Xeon).", "rev-vdW-DF2 relaxation of a slab in our DFT code (64 atoms): 52 s on 16 vCPUs (Intel Xeon).", "rev-vdW-DF2 single point on a slab in our DFT code, with a search for lower electronic states, 3 runs (64 to 67 atoms): 60 to 231 s each on 16 vCPUs (AMD EPYC, Intel Xeon).", "r²SCAN+rVV10 single point on a slab in our DFT code, with a search for lower electronic states, 2 runs (64 to 67 atoms): 134 to 346 s each on 16 vCPUs (AMD EPYC, Intel Xeon).", "optB88-vdW single point on a slab in our DFT code, with a search for lower electronic states, 2 runs (64 to 67 atoms): 33 to 72 s each on 16 vCPUs (AMD EPYC, Intel Xeon).", "RPBE single point on a slab in our DFT code, with a search for lower electronic states, 2 runs (64 to 67 atoms): 24 to 32 s each on 16 vCPUs (AMD EPYC, Intel Xeon).", "searches for saddles and their ends with a learned potential, and not DFT (67 atoms): 14 s on one shared H100.", "rev-vdW-DF2 force constants of an adsorbate by finite differences in our DFT code (67 atoms): 167 s on 16 vCPUs (AMD EPYC)."]}